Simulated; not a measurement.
{"formula": "KLi6ZrO6", "space_group": "R-3m", "property": "magnetic ground state among collinear orders", "method": {"name": "r²SCAN", "program": "dft", "known_error": "On oxides and halides that come out as metals without a U in our tests, it told rightly whether a magnet has a net moment or is an antiferromagnet in 25 of 44, and gave moments to 32 of 38 that have no magnetic order. Its competing phases and elements may have used any of our builds. Put on one zero, their energies agreed within 0.13 meV per atom in nine of ten, but about one magnetic run in fifty ended in another state."}, "notes": ["The moments are spins alone, and a site's is that within a sphere whose radius is about 0.4 of its atom's shortest bond."], "caution": "Some of these results are doubtful; see the notes after them.", "values": {"magnetic_order": "ferromagnetic", "kind_of_order_is_decided_in_this_method": true, "net_moment_μB_per_formula_unit": 1.0, "magnetisation_T": 0.08, "site_moments_μB": {"O": 0.16}, "spin_polarisation_at_fermi_level_percent": -99, "whole_band_gap_of_the_insulating_spin_eV": 5.54, "list_of_orders": [{"order": "parallel spins", "energy_meV_per_magnetic_atom": 0}, {"order": "no moments", "energy_meV_per_magnetic_atom": 10.0}]}, "structure": {"cell": {"a": 8.342, "c": 7.274}, "sites": [["K", "3a", 0, 0, 0], ["Li", "18g", 0.3453, 0, 0.5], ["Zr", "3b", 0, 0, 0.5], ["O", "18h", 0.1245, 0.8755, 0.653]], "relaxed_in": "r²SCAN", "starting_structure": "a calculated one from the Open Quantum Materials Database"}, "ground_state": {"method": "r²SCAN", "program": "dft", "energy_above_hull_meV_per_atom": 50}, "notes_on_the_results": {"notes": ["By their coarse meshes of k-points, the list's energies can be several meV off.", "The polarisation is averaged over about 0.1 eV, and is negative since it favours the minority spin.", "DFT often gives a metal weak moments that the real one lacks, so this one's may not be real.", "This is the lowest state found from seven collinear starts. The list's distances and energies, per O, are from rougher runs with fewer k-points, on the structure relaxed from parallel spins. With the two compared states relaxed and with the full k-points, the best other state lies 9.9 meV per O higher.", "The ground state's Fermi level lies about 0.3 eV below a gap of about 5.1 eV, with 1 hole between them for every 14 atoms. It is a half-metal, with its gap in the majority spin. The crystal's carriers and moments are those of holes in its anions' p bands. A functional without exact exchange spreads such holes too far, and so can a hybrid on the same symmetric structure. A real crystal would probably trap them, on single anions or in bonds between two, and not be a magnetic metal."]}}